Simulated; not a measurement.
{"formula": "CdBeTe2", "space_group": "I-42d", "property": "self-trapping of a carrier as a small polaron", "of": {"carrier": "hole"}, "method": {"name": "r²SCAN+rVV10 supercell at one k-point, searched from several distortions in PBEsol, with the carrier's self-interaction avoided by taking its energy from an orbital of the distorted, neutral cell and its forces from a run with a twentieth of it", "program": "VASP 6.6.1, with our DFT code for the permittivities", "known_error": "In 34 cases in oxides and halides, of which only three were free holes, it agreed with measurement on whether a carrier traps itself."}, "notes": ["A starting distortion around a single atom was calculated for Te, and for no other element.", "The values leave out spin–orbit coupling.", "The remaining notes are on the crystal's structure and ground state.", "The gap in r²SCAN+rVV10 is typically 20 to 30% too narrow, by our tests.", "With spin–orbit coupling a gap in r²SCAN+rVV10 is usually too narrow, so it needn't be nearer the real one than the gap without."], "values": {"trapping_energy_eV": 0.0}, "structure": {"cell": {"a": 6.141, "c": 11.774}, "sites": [["Cd", "4a", 0, 0, 0], ["Be", "4b", 0, 0, 0.5], ["Te", "8d", 0.3002, 0.25, 0.125]], "relaxed_in": "r²SCAN+rVV10", "starting_structure": "a calculated one from the Alexandria database"}, "ground_state": {"method": "r²SCAN+rVV10", "program": "our DFT code", "energy_above_hull_meV_per_atom": 18, "magnetic_order": "none"}, "notes_on_the_results": {"notes": ["The supercell has 48 atoms, and its images lie 11.4 Å apart. In that cell, at one mean-value k-point, away from Γ, VASP relaxed three starting distortions with PBEsol, in which none bound the hole, and then the likeliest of them with r²SCAN+rVV10. In r²SCAN+rVV10, at that k-point, the undistorted cell's highest filled orbital is 84% on Te, 10% on Cd and 6% on Be, counting only what lies within spheres about the atoms.", "No self-trapped hole was found. From the likeliest starting structure it spread too far to count as localised in both functionals, even when the forces that it exerts on the atoms were artificially increased. So the trapping energy is given as 0. A large polaron, wider than the cell, isn't ruled out."]}, "run_times": {"this_property": ["Our DFT code, r²SCAN single point, 2 runs (8 atoms): 7 s (75 k-points) and 13 s (200 k-points) on 4 vCPUs (AMD EPYC).", "Our DFT code, r²SCAN single point with band energies, 3 runs (8 atoms, 75 k-points): from 10 s (bands at 9 k-points) to 19 s (bands at 49 k-points) on 4 vCPUs (AMD EPYC), summing to 39 s.", "Our DFT code, r²SCAN DFPT Γ-point phonons, permittivity and Born charges with their ground state (8 atoms, 75 k-points, further k-points of its own for the field's response): 38 s on 16 vCPUs (AMD EPYC)."]}}